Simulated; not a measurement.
{"formula": "RhIrPt", "space_group": "P3m1", "property": "optical response and colour of a metal", "method": {"name": "r²SCAN", "program": "dft", "known_error": "In our tests on 21 metals, its reflectance near 633 nm missed the measured one by 4 percentage points in the median, but by 19 to 28 in copper, TiN and AuAl₂, and in an earlier test by 38 in VN."}, "notes": ["The spectrum is that of independent particles, without local fields or spin–orbit coupling. The free electrons' damping isn't calculated, but taken as 0.1 eV. The transitions between bands are smeared by 0.1 eV, and their lifetimes, which would smooth peaks and dips, are left out.", "A reflectance is a flat surface's at normal incidence, and the colour is that of its mirror reflection in daylight. They and ε are means over polarisations. The film is free-standing and has that mean ε, and the sunlight is AM1.5G. The sphere is far smaller than the wavelength, and a value for a range is a mean over photon energy.", "The lowest plasmon is taken as the first energy at which ε₁ rises through zero with an ε₂ under 2, or under 5 if that zero is sharp."], "structure": {"cell": {"a": 2.732, "c": 6.687}, "sites": [["Rh", "1a", 0, 0, 0], ["Ir", "1b", "1/3", "2/3", 0.3185], ["Pt", "1c", "2/3", "1/3", 0.6602]], "relaxed_in": "r²SCAN", "starting_structure": "a calculated one from the Alexandria database"}, "values": {"unscreened_plasma_energy_of_free_electrons_eV": 8.01, "least_unscreened_plasma_energy_over_polarisations_eV": 7.29, "polarisation_of_plasmon_and_onset": "across c", "lowest_plasmon_eV": null, "interband_onset_eV": null, "reflectance_percent": {"450 nm": 75, "550 nm": 77, "633 nm": 79, "650 nm": 79}, "permittivity_at_633_nm": {"ε1": -28, "ε2": 29}, "interband_ε2": {"0.5 eV": 205, "0.75 eV": 117, "1 eV": 68, "1.25 eV": 52, "1.5 eV": 41, "2 eV": 28, "3 eV": 15, "5 eV": 4.2}, "plasmonic_quality_−ε1/ε2_at_633_nm": 0.98, "colour_CIELAB": {"L*": 91, "a*": 0, "b*": 2, "C*": 2}, "sunlight_absorbed_by_an_opaque_piece_percent": 18, "daylight_through_a_10_nm_film_percent": 11, "width_of_hyperbolic_range_eV": 0.0, "absorption_of_a_small_sphere_in_water_um2_per_um3": {"400 to 700 nm": 7.6, "700 to 1350 nm": 1.4}, "mean_interband_ε2_from_800_to_2500_nm": 86}, "ground_state": {"method": "r²SCAN", "program": "dft", "energy_above_hull_meV_per_atom": 45, "magnetic_order": "none"}, "notes_on_the_results": {"notes": ["The free electrons' plasma energy is 8.01 eV (8.3 across c and 7.3 along c). The plasmon is given for light polarised across c, where the crystal conducts best. That polarisation's ε₁ first rises through zero at 7.56 eV, but with an ε₂ of 3.1 that is too damped to count as a plasmon. With such a loss a zero counts only if its width is under a fifth of its energy, and this one's width is 5.56 eV. That polarisation has no plasmon up to 24 eV.", "For light polarised across c, the ε₂ of the transitions between bands is already over 1 at 0.3 eV, the lowest energy that is looked at, so no onset is given.", "The absorption of a small sphere of it in water has no strong, clear peak between 0.5 and 5 eV, but rises to 90 μm² per μm³ by 5 eV. The sphere's plasmon needs ε₁ near −3.5 and a small ε₂.", "From 7.56 eV to 7.87 eV, ε₁ is negative for one polarisation and positive for another. But to count as hyperbolic it has to be larger in size than ε₂ in both, and no such range is 0.05 eV wide. Within that stretch it comes nearest at 7.72 eV, where ε is 0.18 + 3.3i across c and −0.15 + 2.8i along c."]}, "run_times": {"this_property": ["r²SCAN single point with independent-particle optics (3 atoms, 1,701 k-points, 60 bands, k·p interpolation between the k-points): 1.7 min on 4 vCPUs (Intel Xeon)."]}}